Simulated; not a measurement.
{"series": "Permittivity and gap: perovskite SrZrO₃ with n times 1 Ca for Sr, with its cations in a quasi-random order, stress-free", "what_changes": "the share", "about": "These values are gathered from the members' own records, and the series may have further members that aren't given here. A pair of members is compared in the methods that have both. The methods disagree on it if two put it in opposite orders, each by more than any stated margin, and it's otherwise too close to tell if one is within that margin. Signs are counted likewise. A percentage is null where the mean size is within the margin. Agreement between methods doesn't show that they're right.", "quantities": [{"quantity": "1000 over the mean static permittivity", "methods_and_checks": [{"for": ["n = 0"], "about": "DFT in VASP at 0 K, in small ordered cells, from structures that the learned potential PET-MAD proposed. Each functional has its own relaxations. A ferroelectric cell's permittivity is that of one frozen domain. So a dopant or strain that makes it more polar can lower it here, and yet raise it at room temperature, by bringing the Curie point nearer. No such permittivity has a check against measurements. Of the checks against measurements that bear on such cells, r²SCAN+rVV10 passed 2 and missed none, as the members' records say."}, {"for": ["n = 2 in 8 formula units, Sr₆Ca₂Zr₈O₂₄", "n = 4 in 8 formula units, Sr₄Ca₄Zr₈O₂₄", "n = 6 in 8 formula units, Sr₂Ca₆Zr₈O₂₄"], "about": "DFT in VASP at 0 K, in small ordered cells, from structures that the learned potential PET-MAD proposed. Each functional has its own relaxations. A ferroelectric cell's permittivity is that of one frozen domain. So a dopant or strain that makes it more polar can lower it here, and yet raise it at room temperature, by bringing the Curie point nearer. No such permittivity has a check against measurements. Of the checks against measurements that bear on such cells, r²SCAN+rVV10 passed 2 and missed 1, as the members' records say. It missed the check of changes with doping and alloying. A doped cell is one arrangement in one shape of cell, either of which can decide the sign of a change."}], "members": [{"member": "n = 0", "r²SCAN+rVV10": 29.1, "PBEsol": 26.8, "LDA": 30.5}, {"member": "n = 2 in 8 formula units, Sr₆Ca₂Zr₈O₂₄", "note": "As the cell repeats, its added Ca atoms form endless rows of sites under 4 Å apart.", "r²SCAN+rVV10": 28.7, "PBEsol": 26.2, "LDA": 29.8}, {"member": "n = 4 in 8 formula units, Sr₄Ca₄Zr₈O₂₄", "note": "As the cell repeats, its added Ca atoms form an endless network of sites under 4 Å apart. By formal charges, its ions' shifts give a polarisation in µC/cm² of 2 in r²SCAN+rVV10, 1.8 in PBEsol and 1.9 in the LDA. Its own record lists a doubt.", "r²SCAN+rVV10": 28.2, "PBEsol": 25.5, "LDA": 28.4}, {"member": "n = 6 in 8 formula units, Sr₂Ca₆Zr₈O₂₄", "note": "As the cell repeats, its remaining Sr atoms form endless rows of sites under 4 Å apart.", "r²SCAN+rVV10": 28.5, "PBEsol": 25.8, "LDA": 29.0}], "agreement": {"margin": 0.4, "all methods": {"on_each_member's_sign": {"agree": 4, "disagree": 0}, "on_each_pair's_order": {"agree": 3, "disagree": 0, "too_close_to_tell": 3}}, "PBEsol against r²SCAN+rVV10": {"on_each_member's_sign": {"agree": 4, "disagree": 0}, "on_each_pair's_order": {"agree": 3, "disagree": 0, "too_close_to_tell": 3}, "mean_difference": -2.55, "mean_absolute_difference_as_percent_of_the_mean_size": 8.9, "mean_absolute_difference_in_changes_between_members_as_percent_of_their_mean_size": 48.3}, "LDA against r²SCAN+rVV10": {"on_each_member's_sign": {"agree": 4, "disagree": 0}, "on_each_pair's_order": {"agree": 3, "disagree": 0, "too_close_to_tell": 3}, "mean_difference": 0.8, "mean_absolute_difference_as_percent_of_the_mean_size": 2.8, "mean_absolute_difference_in_changes_between_members_as_percent_of_their_mean_size": 144.8}}}, {"quantity": "the permittivity between fields of ±1 MV/cm along the most polarisable axis", "methods_and_checks": [{"for": ["n = 0"], "about": "DFT in VASP at 0 K, in small ordered cells, from structures that the learned potential PET-MAD proposed. Each functional has its own relaxations. For such cells it has no check against measurements."}, {"for": ["n = 2 in 8 formula units, Sr₆Ca₂Zr₈O₂₄", "n = 4 in 8 formula units, Sr₄Ca₄Zr₈O₂₄", "n = 6 in 8 formula units, Sr₂Ca₆Zr₈O₂₄"], "about": "DFT in VASP at 0 K, in small ordered cells, from structures that the learned potential PET-MAD proposed. Each functional has its own relaxations. For such cells it has no check against measurements. A doped cell is one arrangement in one shape of cell, either of which can decide the sign of a change."}], "members": [{"member": "n = 0", "r²SCAN+rVV10": 35.9, "PBEsol": 39.4, "LDA": 35.1}, {"member": "n = 2 in 8 formula units, Sr₆Ca₂Zr₈O₂₄", "note": "As the cell repeats, its added Ca atoms form endless rows of sites under 4 Å apart.", "r²SCAN+rVV10": 38.6, "PBEsol": 42.7, "LDA": 38.9}, {"member": "n = 4 in 8 formula units, Sr₄Ca₄Zr₈O₂₄", "note": "As the cell repeats, its added Ca atoms form an endless network of sites under 4 Å apart. Its own record lists a doubt.", "r²SCAN+rVV10": 42.8, "PBEsol": 49.0, "LDA": 45.3}, {"member": "n = 6 in 8 formula units, Sr₂Ca₆Zr₈O₂₄", "note": "As the cell repeats, its remaining Sr atoms form endless rows of sites under 4 Å apart.", "r²SCAN+rVV10": 44.4, "PBEsol": 51.6, "LDA": 44.9}], "agreement": {"margin": 1.3, "all methods": {"on_each_member's_sign": {"agree": 4, "disagree": 0}, "on_each_pair's_order": {"agree": 5, "disagree": 0, "too_close_to_tell": 1}}, "PBEsol against r²SCAN+rVV10": {"on_each_member's_sign": {"agree": 4, "disagree": 0}, "on_each_pair's_order": {"agree": 6, "disagree": 0}, "mean_difference": 5.25, "mean_absolute_difference_as_percent_of_the_mean_size": 13.0, "mean_absolute_difference_in_changes_between_members_as_percent_of_their_mean_size": 44.4}, "LDA against r²SCAN+rVV10": {"on_each_member's_sign": {"agree": 4, "disagree": 0}, "on_each_pair's_order": {"agree": 5, "disagree": 0, "too_close_to_tell": 1}, "mean_difference": 0.625, "mean_absolute_difference_as_percent_of_the_mean_size": 2.5, "mean_absolute_difference_in_changes_between_members_as_percent_of_their_mean_size": 34.0}}}, {"quantity": "the gap, in eV", "methods_and_checks": [{"for": ["n = 0"], "about": "DFT in VASP at 0 K, in small ordered cells, from structures that the learned potential PET-MAD proposed. Each functional has its own relaxations, but for the hybrids and any G₀W₀, which are on the r²SCAN+rVV10 structures. Of the checks against measurements that bear on such cells, HSE06 passed 1 and missed none, as the members' records say."}, {"for": ["n = 2 in 8 formula units, Sr₆Ca₂Zr₈O₂₄", "n = 4 in 8 formula units, Sr₄Ca₄Zr₈O₂₄", "n = 6 in 8 formula units, Sr₂Ca₆Zr₈O₂₄"], "about": "DFT in VASP at 0 K, in small ordered cells, from structures that the learned potential PET-MAD proposed. Each functional has its own relaxations, but for the hybrids and any G₀W₀, which are on the r²SCAN+rVV10 structures. Of the checks against measurements that bear on such cells, HSE06 passed 1 and missed none, as the members' records say. A doped cell is one arrangement in one shape of cell, either of which can decide the sign of a change."}], "members": [{"member": "n = 0", "r²SCAN+rVV10": 4.3, "PBEsol": 3.76, "LDA": 3.8, "HSE06": 5.35, "dielectric-dependent hybrid": 5.77}, {"member": "n = 2 in 8 formula units, Sr₆Ca₂Zr₈O₂₄", "note": "As the cell repeats, its added Ca atoms form endless rows of sites under 4 Å apart.", "r²SCAN+rVV10": 4.36, "PBEsol": 3.82, "LDA": 3.85, "HSE06": 5.43, "dielectric-dependent hybrid": 5.85}, {"member": "n = 4 in 8 formula units, Sr₄Ca₄Zr₈O₂₄", "note": "As the cell repeats, its added Ca atoms form an endless network of sites under 4 Å apart. Its own record lists a doubt.", "r²SCAN+rVV10": 4.45, "PBEsol": 3.89, "LDA": 3.92, "HSE06": 5.54, "dielectric-dependent hybrid": 5.95}, {"member": "n = 6 in 8 formula units, Sr₂Ca₆Zr₈O₂₄", "note": "As the cell repeats, its remaining Sr atoms form endless rows of sites under 4 Å apart.", "r²SCAN+rVV10": 4.52, "PBEsol": 3.96, "LDA": 3.98, "HSE06": 5.62, "dielectric-dependent hybrid": 6.03}], "agreement": {"margin": 0.02, "all methods": {"on_each_member's_sign": {"agree": 4, "disagree": 0}, "on_each_pair's_order": {"agree": 6, "disagree": 0}}, "PBEsol against r²SCAN+rVV10": {"on_each_member's_sign": {"agree": 4, "disagree": 0}, "on_each_pair's_order": {"agree": 6, "disagree": 0}, "mean_difference": -0.55, "mean_absolute_difference_as_percent_of_the_mean_size": 12.5, "mean_absolute_difference_in_changes_between_members_as_percent_of_their_mean_size": 10.7}, "LDA against r²SCAN+rVV10": {"on_each_member's_sign": {"agree": 4, "disagree": 0}, "on_each_pair's_order": {"agree": 6, "disagree": 0}, "mean_difference": -0.52, "mean_absolute_difference_as_percent_of_the_mean_size": 11.8, "mean_absolute_difference_in_changes_between_members_as_percent_of_their_mean_size": 18.7}, "HSE06 against r²SCAN+rVV10": {"on_each_member's_sign": {"agree": 4, "disagree": 0}, "on_each_pair's_order": {"agree": 6, "disagree": 0}, "mean_difference": 1.08, "mean_absolute_difference_as_percent_of_the_mean_size": 24.4, "mean_absolute_difference_in_changes_between_members_as_percent_of_their_mean_size": 22.7}, "dielectric-dependent hybrid against r²SCAN+rVV10": {"on_each_member's_sign": {"agree": 4, "disagree": 0}, "on_each_pair's_order": {"agree": 6, "disagree": 0}, "mean_difference": 1.49, "mean_absolute_difference_as_percent_of_the_mean_size": 33.9, "mean_absolute_difference_in_changes_between_members_as_percent_of_their_mean_size": 17.3}}}]}